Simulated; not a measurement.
{"formula": "MgPt7Sb2P2", "space_group": "I4/mmm", "property": "Bader charges", "method": {"name": "r²SCAN, with Bader's analysis of the density", "program": "our DFT code", "known_error": "In our tests on over 100 crystals, our DFT code's and VASP's mean charges of an element differed by 0.01 e in the median, and by about 0.3 e at most, in perchlorates, where our DFT code's match a calculation with all the electrons."}, "notes": ["Sites are numbered by element in the order of the structure's list, and are given only where an element's atoms differ by 0.05 e or more.", "A Bader charge is not an oxidation state: in a salt it's usually smaller, and in an alloy it also counts how the atoms share the space.", "Our own script averages the atoms' charges, and gives any maximum of the density on a bond between two like atoms of a non-metal or metalloid to those atoms.", "Electrons between the atoms, as in an electride, count as an atom's unless the density has a maximum there.", "The values leave out spin–orbit coupling."], "values": {"mean_charges_e": {"Mg": 1.67, "Pt": -0.52, "Sb": 0.68, "P": 0.31}, "charges_of_unlike_sites_e": {"Pt1": -0.74, "Pt2": -0.69, "Pt3": -0.38}, "mean_basin_volumes_Å3": {"Mg": 5.0, "Pt": 20.1, "Sb": 21.9, "P": 14.8}}, "structure": {"cell": {"a": 3.882, "c": 29.068}, "sites": [["Mg", "2a", 0, 0, 0], ["Pt", "2b", 0, 0, 0.5], ["Pt", "4e", 0, 0, 0.304], ["Pt", "8g", 0, 0.5, 0.0715], ["Sb", "4e", 0, 0, 0.2109], ["P", "4e", 0, 0, 0.3838]], "relaxed_in": "r²SCAN", "starting_structure": "a calculated one from the Alexandria database"}, "ground_state": {"method": "r²SCAN", "program": "our DFT code", "energy_above_hull_meV_per_atom": 7, "magnetic_order": "none"}, "run_times": {"this_property": ["Our DFT code, r²SCAN single point with Bader charges (12 atoms, 400 k-points): 40 s on 4 vCPUs (AMD EPYC)."]}}